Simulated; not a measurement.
{"defect": "a dangling bond on Si, backed by three Si (a centre of the Pb family)", "passivant": "OH", "place": "0.9 Å into the Si from interface 1, Si(001) under Si₂N₂O", "stack": "Si₂N₂O on Si(001)", "series": ["one dangling bond's passivants (at H119, a dangling bond on Si, backed by three Si (a centre of the Pb family)) in a stack of Si₂N₂O on Si(001), by the passivant", "OH on the dangling bonds in a stack of Si₂N₂O on Si(001)"], "model": "The clean cell has 244 atoms and is 11.5 × 11.5 Å in the plane. It repeats 18 Å of Si and 10 Å of amorphous Si₂N₂O, with no vacuum. In the plane the Si has r²SCAN's lattice constant (a = 5.444 Å). The film is one small, fully bonded network of about 2.9 g/cm³, which stands in for the glass. The channel's atoms with one, two and three bonds to O or N number 2, 6 and 1 at interface 1, and 2, 6 and 1 at interface 2. The cell is one of 48 networks that were annealed by switching bonds under a model of springs, with eight H atoms on chosen sorts of site. The learned potential PET-MAD relaxed the lowest, and r²SCAN chose among eight for a low energy, a clean gap, a small field in the channel and a usual density. The first choice broke bonds as it aged, and this is a later one. The cell was aged until 47 anneals and pushes with PET-MAD proposed nothing that r²SCAN put 0.01 eV lower. r²SCAN then relaxed its atoms and its period. A real interface has many local structures, and this is only one.", "method": "Plane-wave PAW DFT in our DFT code, with waves that fade out about a cutoff of 510 eV and end at 561, the one k-point (¼, ¼, ¼) and 0.01 eV of Gaussian smearing. The meta-GGA r²SCAN and the screened hybrid HSE06 each relaxed all the atoms, at a fixed lattice. The learned potential PET-MAD, which knows no charge, relaxed 10 starts of the bare defect and 50 with the passivant, and proposed their forms. Rough neutral single points, and then the relaxed states' orbitals, suggested which charges could be stable with the Fermi level between about -1.5 and 2.7 eV on HSE06's scale below. No charge past ±4 was tried, nor past ±2 in a cell that differs from the clean one only by an O atom or an added H. r²SCAN relaxed the likeliest forms, and any that were built by rule, with the charge +1, 0 or −1 when bare and 0 with the passivant. In each charge that the passivated one held, it also relaxed any new form among the lowest two that another learned potential found from those forms and 32 or more distortions. For the passivated defect that search had two rounds, whose starts and forms are counted together, repeats included. The second had more and other distortions, and handed up to twice as many forms to r²SCAN. HSE06 relaxed the lowest of them, and further starts. Each charge's lowest state was then solved again with a free spin and a search for lower electronic states. A charge counts only if it stays at the defect, and its periodic images are removed by this study's own solution of Komsa and Pasquarello's model for layered dielectrics. The single points are only of the charges that HSE06 holds. So small a cell can't show a shallow level. A layer's band edges are calculated apart, in the same functional on a k-mesh, and lined up by the potential at its inner atoms. They are the bulk material's, and lack a thin layer's confinement, though a monolayer's are those of the lone sheet. A crystal's have r²SCAN's shift from spin–orbit coupling, which nothing else has, and a glass's lie in the tails of its bands. No energy has vibrations or temperature.", "known_errors": "Against 10 measured activation energies of H₂'s reaction with dangling bonds and of the H's loss, with zero-point terms, HSE06 was 0.35 eV off on average (16% of their size). That missed our marks, but beat predicting no change between like cases. The others' mean misses were: HISS 0.36 eV (17%), r²SCAN 0.39 eV (18%). At the Si and Ge of a channel, its barriers counted from H₂ in the gas were on average 0.33 eV too low (21%), and its energies to free an H atom 0.48 eV too high (18%). Some of the measured barriers count from H₂ dissolved in the oxide, which could move that first error by 0.1 eV (6%) either way. Those are all in Si, SiGe, SiC or SiO₂, and no other material's, passivant's or step's energy was checked. r²SCAN's anharmonic X–H stretches were on average 2.6% from 12 measured ones, some of them on free surfaces. That failed our check, as it did no better between like cases than predicting no change. Against 10 measured levels of dangling bonds at Si and SiC under SiO₂, HSE06 was 0.58 eV off on average (28% of the gap). That failed our check, as it did no better between like cases than predicting no change. On Si its +1/0 levels were on average 0.31 eV too low (28%), and its 0/−1 levels 0.13 eV too high (12%). On SiC those of a C adatom over a second-layer C, which may not be the measured centre, were 2.01 eV too high (62%). Against 46 measured levels of main-group defects in bulk crystals, placed in the middle of such stacks' channels, HSE06 gave a value for 43, and was 0.13 eV off on average (7% of the gap). That missed our marks, but beat predicting no change between like cases. Against 24 measured levels of transition metals placed likewise, HSE06 was 0.18 eV off on average (13% of the gap). That passed our check. Against 9 measured levels in insulators, which are less surely assigned, HSE06 gave a value for 7, and was 0.54 eV off on average (8% of the insulator's calculated gap), mostly too low. That missed our marks, but beat predicting no change between like cases. Against 36 measured valence offsets at insulators, HSE06 was 0.73 eV off on average (36% of their size), mostly too low. That missed our marks, but beat predicting no change between like cases. HSE06's isotropic hyperfine couplings were a median of 22% from 9 measured ones. That missed our marks, but beat predicting no change between like cases. A 4×4 k-mesh moved r²SCAN's formation energies of seven defects by up to 0.03 eV (about 1%) in a stack on Si that is 12 Å wide, and a Si vacancy's by 0.18 eV (about 5%) in one of 11 Å. The search for forms had one round unless the method says two, and it can miss a lower one, above all in a glass. After one round, a harder search put some charge over 0.1 eV lower in r²SCAN in 18 of 70 random defects, by 0.55 eV on average (19% of those formation energies) and up to 1.3. After two, a third round did so in 8 of 50 others, by 0.47 eV on average (23% of those formation energies) and up to 1.0. A state with fewer than two unpaired electrons had our DFT code's light search for lower electronic states, and its standard one lowered none of 180 such states. In 139 defects, VASP's r²SCAN levels on the same structures differed by 0.02 eV on average (0.8% of the first layer's HSE06 gap). In 73 cases drawn at random, a wider search from another seed found a passivated form over 0.1 eV lower in r²SCAN for 21, by up to 3.44 eV (74% of its binding energy). In 69 cases, VASP's r²SCAN binding energy on the same structures differed by 0.03 eV on average (0.5%).", "notes": ["The stack was built round an H atom at this site, so a larger passivant may have less room than one that was there as the insulator grew.", "In each charge the search preferred forms in which the passivant stays as a cap on that atom. One with other bonds can be lower.", "With the passivant: No other charge was run, as no form had an orbital at the defect that could take one in that range. This cell can't show a shallow level.", "With the passivant: The defect may have further levels in its own layer's wider gap, since a charge whose orbital lies in the bands of Si can't be kept on it here.", "With the passivant: In charge 0 it lies 0.3 Å into the amorphous Si₂N₂O from interface 1, Si(001) under Si₂N₂O."], "conventions": "Edges, levels and orbitals count from each functional's own valence edge of Si, where that layer comes nearest to the bare defect. A built-in field makes that edge vary with depth, which moves any energy that changes the charge. A binding energy is what it takes to remove the passivant, and a reaction energy is negative where passivation gives energy off. An energy at an edge or at mid-gap has the Fermi level there in Si, and each defect in its lowest held charge. Atoms keep their numbers in the clean stack, added ones follow those, and z runs across the layers. Each near atom is at its periodic image nearest the defect, so a bond may cross the cell's edge. An IAO charge is an atom's charge in our DFT code's intrinsic atomic orbitals.", "band_edges_eV": {"HSE06": {"Si": {"valence": 0.0, "conduction": 1.13}, "amorphous Si₂N₂O": {"valence": -1.5, "conduction": 3.51}}, "HISS": {"Si": {"valence": 0.0, "conduction": 1.41}, "amorphous Si₂N₂O": {"valence": -1.79, "conduction": 4.09}}, "TASK": {"Si": {"valence": 0.0, "conduction": 1.0}, "amorphous Si₂N₂O": {"valence": -1.39, "conduction": 3.91}}, "r²SCAN": {"Si": {"valence": 0.0, "conduction": 0.76}, "amorphous Si₂N₂O": {"valence": -1.14, "conduction": 2.93}}, "G₀W₀ from HSE06, in the bulk crystal, on HSE06's scale, with no like correction to the defect's levels": {"known_error": "G₀W₀'s edges aren't shown to be better than the hybrids'. It has no vertex terms or vibrations, its gap of Si is 1.41 eV, or 26% over the 1.12 measured at room temperature, and a start from r²SCAN made seven crystals' gaps 6 to 15% narrower.", "Si": {"valence": -0.55, "conduction": 0.86}}}, "binding_energy_eV": {"against a free OH radical": {"with both in charge 0": {"HSE06": 4.13, "HISS": 4.24, "r²SCAN": 4.25}, "at the valence edge": {"HSE06": 4.0, "HISS": 4.05, "r²SCAN": 4.25}, "at mid-gap": {"HSE06": 4.13, "HISS": 4.24, "r²SCAN": 4.25}, "at the conduction edge": {"HSE06": 4.1, "HISS": 4.23, "r²SCAN": 4.25}}}, "reaction_energy_at_mid-gap_eV": {"exchanging atoms with O₂ molecules and H₂ molecules": {"HSE06": -3.74, "HISS": -4.01, "r²SCAN": -3.8}, "from H₂O, giving off 1/2 H₂": {"HSE06": -1.12, "HISS": -1.25, "r²SCAN": -1.31}}, "effect on the gap of Si": {"bare, it has a deep level in the gap; with the passivant, it is neutral across the gap": ["HSE06", "HISS"], "bare, it is neutral across the gap; with the passivant, it is neutral across the gap": ["r²SCAN"]}, "lowest_held_charges_as_the_Fermi_level_rises_through_that_gap": {"bare": {"HSE06": ["+1", "0", "−1"], "HISS": ["+1", "0", "−1"], "TASK": ["0", "−1"], "r²SCAN": ["0"]}, "passivated": {"HSE06": ["0"], "HISS": ["0"], "r²SCAN": ["0"]}}, "charge_transition_levels_eV": {"bare": {"+1/0": {"HSE06": 0.13, "HISS": 0.19, "TASK": -0.1, "r²SCAN": -0.09}, "0/−1": {"HSE06": 1.1, "HISS": 1.4, "TASK": 0.98, "r²SCAN": 0.86}}, "passivated": "No deep level was found."}, "agreement_of_the_functionals": {"spread_of_the_binding_energy_at_mid-gap": "0.12 eV, or 3% of HSE06's binding energy", "all_give_the_reaction_with_the_elements_one_sign": true, "all_give_one_effect_on_the_gap": false}, "bare_at_mid-gap_in_HSE06": [{"charge": "0", "net_spin_moment_mu_B": 1, "atoms": [{"atom": "Si115", "bonds_angstrom": {"Si100": 2.343, "Si106": 2.411, "Si118": 2.439}, "bond_angles_degrees": [103.2, 111.0, 120.8], "iao_charge": -0.06, "iao_charge_in_the_clean_stack": 0.1}], "largest_move_of_a_host_atom_angstrom": {"within 5 Å": 0.09, "beyond": 0.03}, "hirshfeld_spins": {"Si115": 0.55}, "hyperfine_couplings_MHz": [{"atom": "Si115", "isotope": "Si-29", "isotropic": -267.2, "principal_values": [-408.2, -197.5, -195.8]}, {"atom": "Si116", "isotope": "Si-29", "isotropic": -53.7, "principal_values": [-65.4, -48.3, -47.5]}, {"atom": "Si92", "isotope": "Si-29", "isotropic": -43.7, "principal_values": [-52.2, -40.2, -38.8]}, {"atom": "Si118", "isotope": "Si-29", "isotropic": 21.0, "principal_values": [14.1, 23.5, 25.5]}], "localised_orbitals": [{"eV": -0.04, "spin": "up", "filling": 1.0, "share_on_the_near_atoms": 0.67, "largest_shares": {"Si115": 0.33, "Si116": 0.06, "Si118": 0.05}}, {"eV": 1.51, "spin": "down", "filling": 0.0, "share_on_the_near_atoms": 0.41, "largest_shares": {"Si115": 0.21}}], "included_correction_for_periodic_images_eV": 0.0}], "passivated_in_HSE06": [{"charge": "0", "net_spin_moment_mu_B": 0, "atoms": [{"atom": "O245", "bonds_angstrom": {"H246": 0.963, "Si115": 1.671}, "bond_angles_degrees": [109.9], "iao_charge": -0.8}, {"atom": "H246", "bonds_angstrom": {"O245": 0.963}, "iao_charge": 0.39}, {"atom": "Si115", "bonds_angstrom": {"O245": 1.671, "Si100": 2.341, "Si118": 2.443, "Si106": 2.476}, "bond_angles_degrees": [99.3, 102.3, 103.1, 113.4, 116.5, 121.3], "iao_charge": 0.52, "iao_charge_in_the_clean_stack": 0.1}], "new_bonds_angstrom": {"Si115–O245": 1.67, "O245–H246": 0.96}, "largest_move_of_a_host_atom_angstrom": {"within 5 Å": 0.12, "beyond": 0.04}, "included_correction_for_periodic_images_eV": 0.0, "near_atoms_angstrom": {"O245": [0.27, -0.45, 0.12], "H246": [-0.03, -0.12, 0.98], "Si115": [-0.25, 0.57, -1.1], "N136": [-1.86, -0.85, 1.56], "Si118": [-0.29, 2.76, 0.0], "Si190": [-1.21, -2.39, 1.03], "O236": [-0.82, -2.87, -0.45], "Si100": [1.53, 0.32, -2.6], "O237": [3.11, -0.35, 0.05], "Si106": [-2.21, 0.0, -2.5], "O224": [-0.03, -0.39, 3.31], "O239": [0.04, -2.71, 2.01], "N138": [0.96, 3.19, 1.19], "Si109": [3.33, 0.78, -1.11], "N161": [2.29, -1.37, 2.49], "Si184": [-3.45, -0.61, 1.09], "Si196": [0.78, -1.82, 3.14], "Si177": [-1.65, -0.62, 3.27], "Si189": [3.23, -1.66, 0.98], "N173": [-1.8, 3.31, 0.63], "N155": [2.82, 1.45, 2.35]}}], "hydrogen's_vibrations_in_r²SCAN": {"charge": "0", "stretches_with_only_that_bond's_atoms_moving_per_cm": [{"bond": "O245–H246", "length_angstrom": 0.966, "with_H": {"harmonic": 3718, "anharmonic_fundamental": 3530}, "with_D": {"harmonic": 2707, "anharmonic_fundamental": 2607}}]}, "higher_forms_with_the_passivant": {"charge 0": {"r²SCAN": [{"eV_higher": 0.03, "net_spin_moment_mu_B": 0, "new_bonds_angstrom": {"Si115–O245": 1.71, "O245–H246": 0.97}}]}}, "run_times": ["r²SCAN relaxation in our DFT code, 4 runs (243 to 244 atoms): 43 to 193 s each on 16 vCPUs (AMD EPYC, Intel Xeon).", "search of the defect's forms with the learned potential PET-MAD, 3 runs (243 to 245 atoms): 223 to 387 s each on 16 vCPUs (AMD EPYC, Intel Xeon).", "r²SCAN single point with a search for lower states in our DFT code, 4 runs (243 to 244 atoms): 87 to 298 s each on 16 vCPUs (AMD EPYC, Intel Xeon).", "r²SCAN rough single points on the proposed forms in our DFT code, 3 runs (243 to 245 atoms): 18 to 88 s each on 16 vCPUs (AMD EPYC, Intel Xeon 6975P-C).", "HSE06 relaxation in our DFT code, 4 runs (243 to 244 atoms): 241 to 721 s each on 16 vCPUs (AMD EPYC, Intel Xeon).", "HSE06 single point with a search for lower states in our DFT code, 4 runs (243 to 244 atoms): 364 to 459 s each on 32 vCPUs (AMD EPYC).", "HISS single point with a search for lower states in our DFT code, 3 runs (243 atoms): 41 to 49 s each on one H200.", "HISS single point with a search for lower states in our DFT code (244 atoms): 365 s on 32 vCPUs (AMD EPYC).", "TASK single point with a search for lower states in our DFT code, 4 runs (243 to 244 atoms): 88 to 251 s each on 16 vCPUs (AMD EPYC, Intel Xeon).", "r²SCAN relaxation in our DFT code, 3 runs (245 atoms): 12 to 22 s each on one H100.", "relaxations with a learned potential, and not DFT, 2 runs (245 atoms): 5 to 11 s each on one shared H100.", "r²SCAN single point with a search for lower states in our DFT code (245 atoms): 11 s on one H100.", "HSE06 relaxation in our DFT code (245 atoms): 20 s on one H100.", "HSE06 single point with a search for lower states in our DFT code (245 atoms): 29 s on one H100.", "HISS single point with a search for lower states in our DFT code (245 atoms): 45 s on one H100.", "r²SCAN displacements of hydrogen in our DFT code (245 atoms): 301 s on 16 vCPUs (AMD EPYC 9755)."]}